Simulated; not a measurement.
{"formula": "LiYbBi", "space_group": "Pnma", "property": "plasma frequency and Fermi velocity", "method": {"name": "r²SCAN+rVV10", "program": "The DFT code and BoltzTraP2 26.3.1", "known_error": "In our tests on 28 metals, its plasma frequencies missed the measured ones by 13% in the median and were mostly too high, most of all in the magnets Fe and FeSn, at 1.7 and 2.6 times the measured."}, "notes": ["BoltzTraP2 interpolated the bands from 5760 irreducible k-points. The sums over the Fermi surface are at 300 K, without spin–orbit coupling. The plasma frequency is Drude's, unscreened. All electrons are taken to have one mean free path λ, which isn't calculated. Correlations that make electrons heavier are left out.", "r²SCAN+rVV10 puts ytterbium's filled 4f states too high, so the real crystal may be a semiconductor, with no Fermi surface.", "The remaining notes are on the crystal's structure and ground state.", "r²SCAN binds trivalent Yb too weakly, by about 0.6 eV for each Yb atom beyond its usual error, and divalent YbCl₂ by 0.4, in our tests against measurement."], "caution": "Some of these results are doubtful; see the notes after them.", "values": {"plasma_frequency_eV": 0.87, "rms_fermi_velocity_1e5_m_per_s": 2.07, "resistivity_times_mean_free_path_1e-16_ohm_m2": 156, "lowest_plasma_frequency_eV": 0.74, "highest_plasma_frequency_eV": 0.98, "resistivity_times_mean_free_path_along_best_axis_1e-16_ohm_m2": 132, "resistivity_times_mean_free_path_along_worst_axis_1e-16_ohm_m2": 184}, "structure": {"cell": {"a": 7.585, "b": 4.687, "c": 8.342}, "sites": [["Li", "4c", 0.1592, 0.25, 0.0745], ["Yb", "4c", 0.0087, 0.25, 0.7077], ["Bi", "4c", 0.2669, 0.25, 0.4037]], "relaxed_in": "r²SCAN+rVV10", "starting_structure": "a calculated one from the Materials Project"}, "ground_state": {"method": "r²SCAN+rVV10", "program": "dft", "energy_above_hull_meV_per_atom": 0, "magnetic_order": "none"}, "notes_on_the_results": {"notes": ["The plasma frequency is 0.98 eV along b, 0.87 along c and 0.74 along a, with a root mean square of 0.87. On their own k-mesh, these sums have 0.17 states per eV and atom at the Fermi level.", "The resistivity times λ is 132 × 10⁻¹⁶ Ω m² along b, 159 along c and 184 along a, with a harmonic mean of 156.", "In this method it has few carriers, whose number rests on a slight overlap of the bands, so these figures are only rough.", "The remaining notes are on the crystal's structure and ground state.", "r²SCAN puts ytterbium's filled 4f states too high, which often closes a gap. In that functional the crystal's electrons nearly fill whole bands, so the real one may well be a semiconductor.", "Spin–orbit coupling takes the ground state's density of states at the Fermi level from 0.22 to 4.99 per eV per atom. So large a change may come from a sharp peak, and is then unreliable."]}, "run_times": {"this_property": ["r²SCAN+rVV10 single point with band energies, 18 runs (12 atoms, 160 k-points): from 21 s (bands at 54 k-points) to 98 s (bands at 960 k-points) on 16 vCPUs (AMD EPYC), summing to 19 min.", "BoltzTraP2, band interpolation and Boltzmann transport, 5 runs (12 atoms, 30 bands): from 7 s (54 irreducible k-points) to 36 s (2,142 irreducible k-points) on 4 vCPUs (AMD EPYC), summing to 76 s.", "BoltzTraP2, band interpolation and Boltzmann transport (12 atoms, 30 bands, 5,760 irreducible k-points): 2.5 min on 32 vCPUs (AMD EPYC).", "Together these used 6.6 vCPU-hours."]}}